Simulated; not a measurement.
{"formula": "GdAu2O4", "space_group": "C2/c", "property": "refractive index and optical absorption", "method": {"name": "r²SCAN by independent particles, moved to HSE06's gap, without excitons, local fields, phonons or spin–orbit coupling", "program": "dft", "known_error": "We have no test on magnets, and in our tests on 54 other crystals with direct gaps over 1.2 eV, it missed the refractive index measured below the gap by 3% on average."}, "notes": ["The onsets share the error of HSE06's gap. We have no test on such magnets, and in our tests on 44 magnetic insulators of 3d metals HSE06 missed the measured gap by 0.7 eV on average.", "The remaining notes are on the crystal's structure and ground state.", "r²SCAN can choose the wrong magnetic order, or give one to a crystal that really has none."], "caution": "Some of these results are doubtful; see the notes after them.", "values": {"refractive_index_at_long_wavelengths": 2.58, "electronic_permittivity": 6.66, "refractive_index_at_589_nm": 2.95, "refractive_index_at_589_nm_by_polarisation": {"along c": 2.67, "perpendicular to the bc plane": 3.29, "along b": 2.9}, "birefringence_at_long_wavelengths": 0.109, "birefringence_at_589_nm": 0.62, "abbe_number": null, "onset_of_direct_absorption_at_1_per_μm_eV": 1.98, "onset_above_band_gap_eV": 0.1, "onset_of_direct_absorption_at_10_per_μm_eV": 2.02, "direct_absorption_at_589_nm_per_μm": 31, "efficiency_of_an_ideal_solar_cell_0.5_μm_thick_by_direct_absorption_percent": 20.0}, "structure": {"cell": {"a": 8.38, "b": 10.083, "c": 5.971, "beta": 133.08}, "sites": [["Gd", "4e", 0, 0.3757, 0.25], ["Au", "4a", 0, 0, 0], ["Au", "4c", 0.25, 0.25, 0], ["O", "8f", 0.1725, 0.1823, 0.2322], ["O", "8f", 0.1836, 0.4269, 0.0804]], "relaxed_in": "r²SCAN", "starting_structure": "a guess, made by putting other elements into another crystal's structure, and relaxing or resizing it with learned potentials"}, "ground_state": {"method": "r²SCAN", "program": "dft", "energy_above_hull_meV_per_atom": 39, "magnetic_order": "antiferromagnetic", "kind_of_order_is_decided_in_this_method": false}, "notes_on_the_results": {"notes": ["Every transition is moved up by 1.15 eV, which makes the least direct gap 1.98 eV, as in HSE06. The band gap in HSE06 is 1.88 eV, and without phonons nothing is absorbed between the two.", "The transition across r²SCAN's least direct gap is forbidden or nearly so: its Kane energy 2|p|²/m is under 0.01 eV. No transition at that point up to 3.0 eV higher has a mean Kane energy of 1 eV. But absorption is strong just above that gap, so the transition across the least direct gap doesn't describe the edge.", "The polarisations' onsets lie close together: their spread, from where one reaches 1 per μm to where all do, is 0.01 eV.", "Up to 9 eV, the mean ε₂, smoothed by 0.1 eV, has peaks of 4.4 at 2.1 eV, 7.9 at 5.0 eV and 7.0 at 7.1 eV.", "Light of 589 nm lies above the direct gap, so the index there is the real part of a complex one, which we haven't tested and which can change fast with the wavelength. The mean index doesn't rise from 656 nm to 486, where it is 3.04 and 2.42, so it has no Abbe number.", "Sunlight (AM1.5G) offers 17.5 mA/cm² above the band gap of 1.88 eV, of which a film 500 nm thick on a mirror, with no reflection at its front, absorbs 13.8 by direct transitions. With only the radiative loss of a perfect absorber with that gap, a film's efficiency would be 20.0%. That is as uncertain as the absorption near the edge.", "The shift exceeds the gap that it corrects, so the strength of the absorption near the edge is uncertain. Where that absorption is strong, the index is uncertain too, even at long wavelengths. In a magnet one shift for all transitions is crude, and those within an ion's own shell, which colour many such crystals, are missing. If p, d or f levels of Au form a band edge, spin–orbit coupling mixes them, which can brighten a weak or forbidden transition, though not one that parity forbids. r²SCAN misplaces the f levels of Gd, so the transitions from or to them are unreliable.", "The remaining notes are on the crystal's structure and ground state.", "The magnetic order is undecided, since the lowest states are too close to rank with confidence.", "The gap depends on the order: in r²SCAN and on the same k-points, another state, with a net moment of 7.0 μB per formula unit, has a gap that is 0.11 eV narrower.", "Without a U, the gap in r²SCAN of a compound with moments on an open d shell can be several times too narrow."]}, "run_times": {"this_property": ["HSE06 single point with band energies (28 atoms, 18 k-points, bands at 7 k-points, spin-polarised): 1.8 min on 16 vCPUs (Intel Xeon).", "r²SCAN single point with independent-particle optics (28 atoms, 100 k-points, 50-point k-mesh for the optics, 289 bands, k·p interpolation between the k-points, spin-polarised): 1.8 min on 16 vCPUs (AMD EPYC).", "r²SCAN single point with independent-particle optics (28 atoms, 100 k-points, 1 k-point for the optics, 84 empty bands, spin-polarised): 1.9 min on 16 vCPUs (AMD EPYC).", "Together these used 87 vCPU-minutes."]}}